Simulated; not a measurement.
{"formula": "KNbO3", "space_group": "Amm2", "property": "Seebeck coefficient against doping and temperature", "of": {"carriers": "electrons"}, "method": {"name": "Boltzmann equation at a constant relaxation time, on HSE06's bands with spin–orbit coupling, as our own script fitted them to its levels and r²SCAN's", "program": "The DFT code and BoltzTraP2 26.3.1", "known_error": "In our only tests with gaps over 1 eV in r²SCAN, on three oxides and TiCoSb, whose gaps reach 2.2 eV, it fell short of all 14 measured coefficients, typically by a third."}, "notes": ["BoltzTraP2 interpolated the bands from 378 k-points that symmetry leaves distinct, and misses further points near the edges by about 1 meV.", "Each mass is that of one parabolic band with as many electrons and the same conductivity or Seebeck coefficient.", "The values without an axis are for grains of all orientations side by side.", "While one sign of carrier conducts, the coefficient depends on how the relaxation time changes with energy, and not on its length. The second set of values has scattering in proportion to the density of states, which in doped crystals missed measurements by more, nearly always falling short, and sometimes had the wrong sign.", "Doping only moves the Fermi level in the static crystal's bands, which is crude at 10²¹ per cm³. Phonon drag and polarons are left out, and whether the crystal can be so doped or so heated isn't calculated.", "The remaining notes are on the crystal's structure and ground state.", "The gap in r²SCAN is typically 20 to 30% too narrow, by our tests."], "structure": {"cell": {"a": 3.966, "b": 5.716, "c": 5.742}, "sites": [["K", "2a", 0, 0, 0], ["Nb", "2b", 0.5, 0, 0.4854], ["O", "2a", 0, 0, 0.5226], ["O", "4e", 0.5, 0.2463, 0.2703]], "relaxed_in": "r²SCAN", "starting_structure": "a measured one from the Crystallography Open Database"}, "values": {"net_doping_per_cm3": [1e+18, 1e+19, 1e+20, 1e+21], "seebeck_coefficient_microvolt_per_K": {"300 K": [-426, -236, -93, -61], "600 K": [-551, -356, -191, -107], "900 K": [-651, -454, -274, -146]}, "seebeck_coefficient_with_scattering_by_density_of_states_microvolt_per_K": {"300 K": [-365, -177, -36, -23], "600 K": [-459, -263, -90, -34], "900 K": [-527, -330, -147, -55]}, "seebeck_coefficient_by_axis_microvolt_per_K": {"a": {"300 K": [-430, -239, -92, -53], "600 K": [-545, -350, -180, -94], "900 K": [-634, -437, -255, -129]}, "b": {"300 K": [-425, -234, -98, -70], "600 K": [-566, -372, -213, -120], "900 K": [-678, -482, -302, -160]}, "c": {"300 K": [-422, -231, -89, -66], "600 K": [-550, -356, -195, -116], "900 K": [-660, -464, -285, -158]}}, "conductivity_over_relaxation_time_1e18_per_ohm_m_s": {"300 K": [0.049, 0.48, 4.3, 31], "600 K": [0.043, 0.42, 3.9, 31], "900 K": [0.037, 0.37, 3.5, 31]}, "conductivity_over_relaxation_time_by_axis_1e18_per_ohm_m_s": {"a": {"300 K": [0.079, 0.78, 7.1, 42], "600 K": [0.069, 0.68, 6.2, 42], "900 K": [0.057, 0.56, 5.3, 40]}, "b": {"300 K": [0.03, 0.29, 2.5, 26], "600 K": [0.027, 0.26, 2.5, 26], "900 K": [0.026, 0.26, 2.6, 26]}, "c": {"300 K": [0.039, 0.38, 3.2, 26], "600 K": [0.033, 0.32, 2.9, 26], "900 K": [0.029, 0.29, 2.8, 26]}}, "fermi_level_above_the_conduction_band_bottom_eV": {"300 K": [-0.06, 0.0, 0.12, 0.32], "600 K": [-0.19, -0.07, 0.08, 0.31], "900 K": [-0.35, -0.17, 0.02, 0.28]}, "conductivity_mass_in_electron_masses": {"300 K": [0.57, 0.58, 0.66, 0.9], "600 K": [0.66, 0.67, 0.72, 0.91], "900 K": [0.76, 0.76, 0.79, 0.92]}, "seebeck_mass_in_electron_masses": {"300 K": [0.59, 0.6, 0.71, 2.1], "600 K": [0.78, 0.8, 0.96, 2.0], "900 K": [1.1, 1.1, 1.3, 2.0]}, "highest_power_factor_over_relaxation_time_1e10_W_per_m_K2_s": {"300 K": 12, "600 K": 36, "900 K": 65}, "doping_at_that_power_factor_per_cm3": {"300 K": 1e+21, "600 K": 1e+21, "900 K": 1e+21}, "seebeck_coefficient_at_that_power_factor_microvolt_per_K": {"300 K": -61, "600 K": -107, "900 K": -146}, "with_a_coefficient_of_at_least_100_microvolt_per_K": {"highest_power_factor_over_relaxation_time_1e10_W_per_m_K2_s": {"300 K": 3.6}, "doping_at_that_power_factor_per_cm3": {"300 K": 8e+19}, "seebeck_coefficient_at_that_power_factor_microvolt_per_K": {"300 K": -100}}, "gap_of_these_bands_eV": 3.42}, "ground_state": {"method": "r²SCAN", "program": "dft", "energy_above_hull_meV_per_atom": 0, "magnetic_order": "none"}, "notes_on_the_results": {"notes": ["The bands are r²SCAN's, corrected by a fit to HSE06's own levels at 75 k-points. Near the edges the fit misses a point that is left out of it by about 1 meV, on average.", "The bands have a gap of 3.42 eV, against a gap of 2.49 eV in r²SCAN with spin–orbit coupling.", "Within 0.3 eV of their bottom, the conduction bands have minima at Γ (one valley).", "The highest power factor is sought among the dopings of 10¹⁷ to 10²¹ per cm³ that give the coefficient the carriers' own sign, and leave the Fermi level within 0.5 eV of the gap. At 300, 600 and 900 K it is still rising at one of those limits. At 300 K its coefficient is under 100 μV/K in size, so the carriers' own conduction of heat would leave a poor thermoelectric."]}, "run_times": {"this_property": ["r²SCAN+SOC single point with band energies, 2 runs (5 atoms, 128 k-points): 10 s (bands at 111 k-points) and 13 s (bands at 279 k-points) on 16 vCPUs (AMD EPYC).", "r²SCAN+SOC single point with band energies, 2 runs (5 atoms, 128 k-points): 11 s (bands at 27 k-points) and 14 s (bands at 42 k-points) on 4 vCPUs (AMD EPYC).", "Gaussian-process model of a hybrid's correction to the bands, 3 runs: 2 s each on 4 vCPUs (AMD EPYC), summing to 6 s.", "HSE06+SOC single point with band energies, 2 runs (5 atoms, 5×5×5 k-mesh, light settings): 27 s (bands at 20 k-points) and 30 s (bands at 28 k-points) on 16 vCPUs (AMD EPYC).", "BoltzTraP2, band interpolation and Boltzmann transport (5 atoms, 12 bands, 378 irreducible k-points): 10 s on 4 vCPUs (AMD EPYC).", "BoltzTraP2, band interpolation and search for valleys (5 atoms, 12 bands, 378 irreducible k-points): 7 s on 4 vCPUs (AMD EPYC).", "Together these used 25 vCPU-minutes."]}}